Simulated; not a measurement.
{"formula": "CuAmOSe", "space_group": "P4/nmm", "property": "magnetic ground state among collinear orders", "method": {"name": "r²SCAN", "program": "dft", "known_error": "On compounds of Ce, Yb and the actinides in our tests, it told rightly whether a magnet has a net moment or is an antiferromagnet in 29 of 41, and gave moments to 30 of 43 that have no magnetic order."}, "notes": ["The moments are spins alone, and a site's is that within a sphere whose radius is about 0.4 of its atom's shortest bond.", "The values with spin–orbit coupling rest on a further run, with no atom moved and the spins started along c. All the others leave it out.", "The polarisation is averaged over about 0.1 eV.", "Nearly all the compounds of Am from which the hull is built are copies of like elements' compounds, so a missing competing phase is likelier than usual.", "A partly filled 5f shell has several states in r²SCAN, and a calculation can end in one that is up to 0.1 eV per atom above the lowest, with another gap and another ranking of the magnetic orders. In our tests against measurement, r²SCAN bound trivalent americium too weakly, by about 0.8 eV for each Am atom, and tetravalent by 0.4. So it can make americium divalent where it really isn't.", "The moments on americium are the spins alone, without the orbital moment. In trivalent americium, the usual kind, the orbital moment cancels the spin, so americium may really have no moment.", "r²SCAN can give a metal moments that are too large, or that the real one lacks, and can choose the wrong order."], "caution": "Some of these results are doubtful; see the notes after them.", "structure": {"origin_choice": 2, "cell": {"a": 3.941, "c": 8.849}, "sites": [["Cu", "2a", 0.75, 0.25, 0], ["Am", "2c", 0.25, 0.25, 0.3616], ["O", "2b", 0.75, 0.25, 0.5], ["Se", "2c", 0.25, 0.25, 0.8279]], "relaxed_in": "r²SCAN", "starting_structure": "a guess, made by putting other elements into another crystal's structure, with its cell estimated from like compounds, by learned potentials and a fit to DFT's volumes"}, "values": {"magnetic_order": "ferromagnetic", "kind_of_order_is_decided_in_this_method": true, "net_moment_μB_per_formula_unit": 6.0, "magnetisation_T": 1.02, "site_moments_μB": {"Cu": -0.04, "Am": 5.46, "O": -0.07, "Se": -0.04}, "spin_polarisation_at_fermi_level_percent": 100, "whole_band_gap_of_the_insulating_spin_eV": 1.96, "with_spin_orbit": {"sizes_of_spin_moments_μB": {"Am": 5.27}, "net_spin_moment_μB_per_formula_unit": 5.84}, "without_it_on_the_same_k_points": {"sizes_of_spin_moments_μB": {"Am": 5.46}, "net_spin_moment_μB_per_formula_unit": 6.0}, "list_of_orders": [{"order": "parallel spins", "energy_meV_per_magnetic_atom": 0}, {"order": "spins opposed in none of the Am–Am pairs at 3.71 Å and all at 6.98 Å", "energy_meV_per_magnetic_atom": 8.5}, {"order": "spins opposed in all of the Am–Am pairs at 3.71 Å and none at 6.98 Å", "energy_meV_per_magnetic_atom": 14.5}, {"order": "spins opposed in 1/4 of the Am–Am pairs at 3.71 Å and 3/4 at 6.98 Å", "energy_meV_per_magnetic_atom": 18.0}]}, "ground_state": {"method": "r²SCAN", "program": "dft", "energy_above_hull_meV_per_atom": 0}, "notes_on_the_results": {"notes": ["By their coarse meshes of k-points, the list's energies can be several meV off.", "This is the lowest state found from eight collinear starts. The list's distances and energies, per Am, are from rougher runs with fewer k-points, on the structure relaxed from parallel spins. With the full k-points, and relaxed only where that promised a gain, the best other state lies 8.6 meV per Am higher. The list leaves out further states, from +18.9 up.", "It is a half-metal, with its gap in the minority spin. r²SCAN puts the filled 5f levels of americium too high and the empty ones too low, which can close a gap, and then makes its magnetic order and spin polarisation unreliable.", "Spin–orbit coupling takes the ground state's density of states at the Fermi level from 0.45 to 0.64 per eV per atom. So large a change may come from a sharp peak, and is then unreliable."]}}